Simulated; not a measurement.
{"formula": "KTmMnTe3", "space_group": "Cmcm", "property": "orbital make-up of the electronic states", "method": {"name": "r²SCAN+rVV10, with Löwdin's projections of the states", "program": "our DFT code", "known_error": "In our tests on 61 crystals, our DFT code and VASP agreed within 0.05 eV on a centre and 1 point on a share nine times in ten, but another choice of orbitals often changes a share by 10 to 60% of itself, and typically moves a centre by 0.1 eV, or by 0.3 for an early metal's d and 0.7 for a metal's p."}, "notes": ["Our DFT code projects the states on free atoms' orbitals, made orthogonal by Löwdin's method, and our own script averages over energy, so counts and shares are approximate.", "A shell's centre is the mean energy of the middle 80% of its filled states, over all its element's atoms, and its marks are the means around their 10% and 90% points. Its count includes its share of the bonds, so a formally empty shell has one too.", "Energies are from the valence-band top, and states are counted down to −12 eV, or −17 for K 3p, Tm 5d, Te 5s and Te 5p. A shell may have gaps between its marks, so its centre is a mean and needn't be a level. Weight in a distant band can pull a mark far out, and the centre too.", "The shares of the highest filled and the lowest empty state are means over any states that are degenerate with them. Those within 0.3 eV can differ, since a flatter band nearby can outweigh that state.", "The rest of the states lies in shells that aren't named, such as most elements' outer s, or in no orbital, as between the atoms. Most metals' empty p shells aren't projected on, so their neighbours' counts and shares take in part of that weight.", "The d shell of Tm is wide enough to take in part of the neighbours' states, so its weight in the filled states can be too high.", "These states are calculated without spin–orbit coupling, which would split Te 5p.", "The remaining notes are on the crystal's structure and ground state.", "Tm is calculated as trivalent, with its 4f electrons held in the core, so their moment and levels are left out. Its PAW file is pslibrary's, regenerated with an added f projector that was set by agreement with VASP.", "Tm's empty 4f level may really lie below the conduction band, and narrow the gap.", "Without a U, the gap in r²SCAN+rVV10 of a compound with moments on an open d shell can be several times too narrow.", "With spin–orbit coupling a gap in r²SCAN+rVV10 is usually too narrow, so it needn't be nearer the real one than the gap without.", "The ground state's values with spin–orbit coupling are our DFT code's without it, plus the changes that VASP finds in r²SCAN, since our DFT code can't add it with our PAW files that hold 4f electrons in the core.", "r²SCAN+rVV10 can choose the wrong magnetic order, or give one to a crystal that really has none."], "caution": "The crystal's structure or ground state is in some doubt; see the notes after the results.", "structure": {"cell": {"a": 4.352, "b": 15.429, "c": 11.503}, "sites": [["K", "4c", 0, 0.2497, 0.25], ["Tm", "4a", 0, 0, 0], ["Mn", "4c", 0, 0.5365, 0.25], ["Te", "4c", 0, 0.9295, 0.25], ["Te", "8f", 0, 0.368, 0.5556]], "relaxed_in": "r²SCAN+rVV10", "starting_structure": "a calculated one from the Open Quantum Materials Database"}, "values": {"filled_shells": {"K 3p": {"electrons_per_atom": 6.0, "centre_eV": -13.86, "lower_mark_eV": -13.9, "upper_mark_eV": -13.8}, "Tm 5d": {"electrons_per_atom": 1.9, "centre_eV": null, "lower_mark_eV": null, "upper_mark_eV": -0.8}, "Mn 3d": {"electrons_per_atom": 5.4, "centre_eV": -2.87, "lower_mark_eV": -3.7, "upper_mark_eV": -1.0}, "Te 5s": {"electrons_per_atom": 1.8, "centre_eV": -10.39, "lower_mark_eV": -11.0, "upper_mark_eV": -8.7}, "Te 5p": {"electrons_per_atom": 4.8, "centre_eV": -1.91, "lower_mark_eV": -3.6, "upper_mark_eV": -0.5}}, "shares_within_0.3_eV_of_the_valence_band_top_percent": {"Te 5p": 78, "Mn 3d": 14, "Tm 5d": 4, "the rest": 3}, "shares_within_0.3_eV_of_the_conduction_band_bottom_percent": {"Mn 3d": 47, "Tm 5d": 36, "Te 5p": 8, "the rest": 9}, "shares_of_the_highest_filled_state_percent": {"Te 5p": 78, "Mn 3d": 17, "Tm 5d": 2, "the rest": 2}, "shares_of_the_lowest_empty_state_percent": {"Tm 5d": 50, "Mn 3d": 27, "Te 5p": 5, "the rest": 18}}, "ground_state": {"method": "r²SCAN+rVV10", "program": "our DFT code", "energy_above_hull_meV_per_atom": 1, "magnetic_order_without_4f_moments": "antiferromagnetic"}, "notes_on_the_results": {"notes": ["Part of Tm 5d lies far down, among the s bands, which pull its lower mark down to −9.3 eV, and can pull its centre too, which comes out at −2.67 eV, so neither is given as a value.", "The highest energy at which K 3p holds most of the states is −13.77 eV, and the next band begins 2.35 eV above that.", "The remaining notes are on the crystal's structure and ground state.", "The ground state's band edges weren't searched for again with spin–orbit coupling, so its gap with that may be too wide."]}, "run_times": {"this_property": ["Our DFT code, r²SCAN+rVV10 single point with density of states (24 atoms, 36 k-points, 245-point k-mesh for the density of states, spin-polarised): 90 s on 16 vCPUs (AMD EPYC)."]}}